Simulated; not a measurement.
{"formula": "Tl2OsCl6", "space_group": "I4/mmm", "property": "effective masses", "method": {"name": "r²SCAN+rVV10 without spin–orbit coupling or phonons, as the bare bands' conductivity masses, averaged over each edge's carriers at 300 K", "program": "The DFT code and BoltzTraP2 26.3.1"}, "notes": ["A carrier's mass is the harmonic mean over directions.", "The distance to the next band is the least at one k-point, among the states within 0.1 eV of the edge.", "The moments are held in their order, which a real crystal may have lost at 300 K. Another order, even of nearly the same energy, can halve or double a heavy mass.", "Values are capped at 50 mₑ. A heavier mass is only rough, and the interpolation's noise can make it far too light.", "The remaining notes are on the crystal's structure and ground state.", "Without a U, the gap in r²SCAN+rVV10 of a compound with moments on an open d shell can be several times too narrow.", "With spin–orbit coupling a gap in r²SCAN+rVV10 is usually too narrow, so it needn't be nearer the real one than the gap without.", "The magnetic orders were compared without spin–orbit coupling, which is strong on Os, and can change which is lowest.", "r²SCAN+rVV10 can choose the wrong magnetic order, or give one to a crystal that really has none."], "caution": "Some of these results are doubtful; see the notes after them.", "structure": {"cell": {"a": 7.013, "c": 9.247}, "sites": [["Tl", "4d", 0, 0.5, 0.25], ["Os", "2a", 0, 0, 0], ["Cl", "4e", 0, 0, 0.2488], ["Cl", "8h", 0.2369, 0.2369, 0]], "relaxed_in": "r²SCAN+rVV10", "starting_structure": "a calculated one, made by putting other elements into a structure from the Materials Project or the Crystallography Open Database and relaxing it with the learned potential PET-OMat"}, "values": {"electron_mass_mₑ": 5.7, "electron_masses_by_direction_mₑ": {"in the ab plane": 6.7, "along c": 4.4}, "electron_density_of_states_mass_mₑ": 9.0, "effective_density_of_conduction_states_at_300_K_per_cm3": 6.7e+20, "distance_to_the_next_conduction_band_of_its_spin_eV": 0.0, "hole_mass_mₑ": 3.4, "hole_masses_by_direction_mₑ": {"in the ab plane": 2.3, "along c": "over 50"}, "hole_density_of_states_mass_mₑ": 4.4, "effective_density_of_valence_states_at_300_K_per_cm3": 2.3e+20, "distance_to_the_next_valence_band_of_its_spin_eV": 0.44}, "ground_state": {"method": "r²SCAN+rVV10", "program": "dft", "energy_above_hull_meV_per_atom": 0, "magnetic_order": "antiferromagnetic", "kind_of_order_is_decided_in_this_method": false}, "notes_on_the_results": {"notes": ["Spin–orbit coupling, which is left out, takes much of r²SCAN+rVV10's gap, so the real masses may be far from these, and even several times lighter.", "Holes: 2.29 mₑ in the ab plane and over 180 along c, with a harmonic mean of 3.41. Their density-of-states mass, with all bands and valleys, is 4.42 mₑ. At the edge's own wavevector, the next band of its spin lies 0.46 eV lower. Among the states within 0.1 eV of the edge, that vertical distance falls to about 0.44 eV.", "The gap of these bands, 0.29 eV, is well under HSE06's, 1.46, so their edges may be other states than the real ones, or have other shapes.", "The magnetic cell is twice as large as the crystal's primitive cell. That folds the bands, so the next band can be the same one, brought from another wavevector.", "The remaining notes are on the crystal's structure and ground state.", "The crystal's relaxation began in space group Fm-3m with 9 atoms in the primitive cell, and didn't keep that symmetry.", "The magnetic order is undecided, since the states that were compared may fill their orbitals differently.", "Against the structure on which the magnetic orders were first compared, the lowest one's relaxation strains the crystal by up to 4.3% and shifts atoms by up to 0.08 Å."], "on_the_method": {"known_error": "We have no test on magnets or on bands as narrow as its electrons' and holes', whose masses depend strongly on the functional, and whose real carriers often hop as small polarons."}}, "run_times": {"this_property": ["r²SCAN+rVV10 single point with band energies, 5 runs (18 atoms, 96 k-points, spin-polarised): from 13 s (bands at 21 k-points) to 56 s (bands at 320 k-points) on 16 vCPUs (AMD EPYC), summing to 2.7 min.", "BoltzTraP2, band interpolation and Boltzmann transport (18 atoms, 8 bands, 121 irreducible k-points): 3 s on 4 vCPUs (Intel Xeon).", "Together these used 43 vCPU-minutes."]}}